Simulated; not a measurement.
{"formula": "OsSb2", "space_group": "Pnnm", "property": "the gap in a hybrid that is tuned to an exact condition in this crystal", "method": {"name": "an optimally tuned hybrid, starting from the crystal as relaxed in r²SCAN", "program": "Our DFT code; Quantum ESPRESSO 7.5 and the patched development version 8.0dev_s227 for the tuning; Wannier90 4.0.3", "run_in": "an optimally tuned hybrid with spin–orbit coupling", "in_general": "It is a PBE-based variant of Wing et al.'s hybrid (arXiv:2012.03278). Exact exchange has a share 1/ε∞ at long range. At short range it is tuned until removing an electron from a valence Wannier function costs its level's depth. Elements beyond Ni bring spin–orbit coupling. On 16 simple solids' measured cells, ours missed measured gaps by 0.13 eV on average, 0.4 at worst, allowing for omitted zero-point motion. Quantum ESPRESSO gives the energies, Wannier90 the function, pydefect the images' term and our DFT code the bands. Our own scripts find the share and the function's level and spread, and take spin–orbit coupling and off-mesh edges from a simpler hybrid.", "caveats": ["With r²SCAN's permittivity in place of a hybrid's, this version's gaps lay 0.1 eV under the published method's on average in 16 solids, and 0.3 eV under at most."]}, "notes": ["The crystal as relaxed in r²SCAN was calculated, with no atom moved, in a hybrid based on PBE whose share of exact exchange changes smoothly with the distance between electrons, from one value to another, and is half-way at 1.3 Å. That distance, set by a range parameter of 0.2 per bohr, is held fixed. Quantum ESPRESSO and Wannier90 tuned the share, and our DFT code gave the bands.", "None of the solids behind this hybrid's stated error has an element beyond Ba, so its error here may be larger."], "caution": "Some of these results are doubtful; see the notes after them.", "structure": {"cell": {"a": 5.967, "b": 6.723, "c": 3.243}, "sites": [["Os", "2a", 0, 0, 0], ["Sb", "4g", 0.1819, 0.3589, 0]], "relaxed_in": "r²SCAN", "starting_structure": "a measured one from the Crystallography Open Database"}, "values": {"band_gap_by_the_optimally_tuned_hybrid_in_eV": 0.63, "excess_of_the_least_direct_gap_over_the_band_gap_by_the_optimally_tuned_hybrid_in_eV": 0.34, "tuned_share_of_exact_exchange_at_short_range_in_%": 4.2, "spread_of_the_Wannier_function_that_it's_tuned_on_in_Å²": 2.65}, "notes_on_the_results": {"notes": ["At long range the share is 5.4%, the inverse of the electronic permittivity, which by perturbation theory in r²SCAN is 18.4, the mean of the principal values 15.4, 18.2 and 21.7.", "The share at short range was tuned on a Wannier function of the topmost isolated valence bands (7 per formula unit). Of the functions nearest to Os, which make up 59% of the levels near the valence top, it had the highest mean level in a first trial. Its centre is at Os, and its spread is 2.65 Å². The functions nearest to Sb make up 41%, and tuning on one of them could move the gap by a few tenths of an eV or more.", "In exact theory, taking an electron out of the highest filled level costs just that level's depth. A solid's bands are too spread out to show whether a hybrid obeys this, so it is asked of the function. In a cell of 36 atoms, with 0.12 eV added for the hole's periodic images, taking the electron out cost 0.03 eV more than the depth at a share of 3%, and 0.48 eV less than the depth at a share of 22%. A straight line through those gives the tuned share, 4.2%. An error of a tenth in the images' term would move that by 0.5 points.", "Band gap in the tuned hybrid, with spin–orbit coupling: 0.63 eV, indirect, from the zone-boundary point k = (0.5, 0.5, 0.5) to a point near k = (0, 0, 0.25). The least direct gap is 0.97 eV, at a point near k = (0, 0.23, 0.25). Without the coupling the band gap is 0.54 eV. Here k is in the reciprocal axes of the conventional cell."]}, "run_times": {"this_calculation": ["Our DFT code, r²SCAN DFPT permittivity and Born charges with their ground state (6 atoms, 168 k-points, 784-point k-mesh for the density and further k-points of its own for the field's response): 30 s on 16 vCPUs (AMD EPYC).", "pydefect, image-charge correction: 1 s on 4 vCPUs (AMD EPYC).", "Our DFT code, PBE-based global hybrid single point (6 atoms, 108 k-points): 16 s on 16 vCPUs (AMD EPYC).", "Our DFT code, PBE-based global hybrid single point with band energies (6 atoms, 108 k-points, bands at 10 k-points): 47 s on 16 vCPUs (AMD EPYC).", "Our DFT code, range-separated hybrid single point (6 atoms, 108 k-points): 32 s on 16 vCPUs (AMD EPYC).", "Our DFT code, r²SCAN+SOC single point with band energies (6 atoms, 90 k-points, with a search for the band edges over many further k-points): 8 s on 16 vCPUs (AMD EPYC).", "Our DFT code, PBE-based global hybrid+SOC single point (6 atoms, 108 k-points): 2.5 min on 16 vCPUs (AMD EPYC).", "Our DFT code, PBE-based global hybrid+SOC single point with band energies (6 atoms, 108 k-points, bands at 4 k-points): 7.4 min on 16 vCPUs (Intel Xeon)."]}}